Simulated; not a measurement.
{"formula": "K4Sr(CN2)3", "space_group": "Im-3m", "property": "effective masses", "method": {"name": "r²SCAN without spin–orbit coupling or phonons, as the bare bands' conductivity masses, averaged over each edge's carriers at 300 K", "program": "The DFT code and BoltzTraP2 26.3.1", "known_error": "In our tests against HSE06 with spin–orbit coupling, r²SCAN's mean masses were 8% off for the electrons of 12 semiconductors and 13% off for the holes of nine, which were mostly too light."}, "notes": ["The distance to the next band is the least at one k-point, among the states within 0.1 eV of the edge.", "The remaining notes are on the crystal's structure and ground state.", "The gap in r²SCAN is typically 20 to 30% too narrow, by our tests."], "structure": {"cell": {"a": 7.778}, "sites": [["K", "8c", 0.25, 0.25, 0.25], ["Sr", "2a", 0, 0, 0], ["C", "6b", 0, 0.5, 0.5], ["N", "12e", 0.3411, 0, 0]], "relaxed_in": "r²SCAN", "starting_structure": "a calculated one, made by putting other elements into a structure from the Materials Project or the Crystallography Open Database and relaxing it with the learned potential PET-OMat"}, "values": {"electron_mass_mₑ": 0.58, "electron_density_of_states_mass_mₑ": 0.57, "effective_density_of_conduction_states_at_300_K_per_cm3": 1.1e+19, "conduction_bottom_at": "Γ", "distance_to_the_next_conduction_band_eV": 1.43, "hole_mass_mₑ": 1.9, "hole_density_of_states_mass_mₑ": 3.6, "effective_density_of_valence_states_at_300_K_per_cm3": 1.7e+20, "valence_top_at": "H", "distance_to_the_next_valence_band_eV": 0.0}, "ground_state": {"method": "r²SCAN", "program": "dft", "energy_above_hull_meV_per_atom": 5, "magnetic_order": "none"}, "notes_on_the_results": {"notes": ["Three bands meet at the valence top, to within 5 meV."]}, "run_times": {"this_property": ["r²SCAN single point with band energies (14 atoms, 32 k-points, bands at 16 k-points): 8 s on 4 vCPUs (Intel Xeon).", "r²SCAN single point with band energies, 4 runs (14 atoms, 32 k-points): from 6 s (bands at 95 k-points) to 11 s (bands at 320 k-points) on 16 vCPUs (Intel Xeon), summing to 36 s.", "BoltzTraP2, band interpolation and Boltzmann transport (14 atoms, 9 bands, 150 irreducible k-points): 4 s on 4 vCPUs (AMD EPYC).", "Together these used 10 vCPU-minutes."]}}